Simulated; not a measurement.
{"material": "amorphous CaMgSi₂O₆", "defect": "Ti in place of Mg", "method": "These results are calculated by density functional theory, in the hybrid HSE06 unless a key names another functional. The film is modelled by 6 periodic cells, with no surface, which were chosen from 8 for a low energy, a wide gap and few dangling bonds. First the learned potential PET-MAD-S 1.6 quenched them from the melt at about 70 K/ps, with springs to keep hot anions from pairing. r²SCAN then aged each by keeping whichever of over 100 local disturbances lowered it, and r²SCAN+rVV10 relaxed it to zero stress. Plain r²SCAN then relaxed its atoms once more. Each site is a random Mg atom of a cell. The film only relaxes about the defect, and isn't melted or annealed with it, so an impurity that was there during growth may be bonded otherwise. Our plane-wave PAW DFT code relaxed each charge at fixed volume and spin, first in r²SCAN (500 eV) from distorted starts and from the neighbouring charges' structures, and then in HSE06 (450 eV) from the best of those, at the k-point (¼, ¼, ¼), with Γ too for the band edges. Spin–orbit coupling and zero-point motion are left out. Charged cells have Kumagai and Oba's correction, and vertical levels that of Gake et al., both in our own code, with the film's dielectric constants from perturbation theory in r²SCAN, at Γ in one to three of its cells.", "known_error": "In our tests, mostly on vacancies, H and main-group guests in oxides and nitrides, a site's thermodynamic level in HSE06 moved by 0.05 eV in VASP at the same structures (root mean square), by 0.2 in a cell four times as large, and by 0.2 with 60% more starts, which moved a mean of six sites by 0.1. Most hardly moved, and a few by 1 eV or more. Those starts moved HSE06's vertical levels by 0.4 eV, and formation energies in both HSE06 and r²SCAN by 0.2, apart from two sites in Si₃N₄. Where we compared them, HSE06's gaps of such cells lay from about 1.5 eV under measured ones (SiO₂ and AlN) to about 1 over (Nb₂O₅), so whether a level near an edge is in a real film's gap isn't settled.", "check_against_measurements": "In HSE06, eleven vertical levels in amorphous oxides were 0.9 eV from measured absorption, photoemission and detrapping energies (root mean square), which misses our bar of 0.6, though an absorption also has the attraction that these leave out. The error in a change was 1.2 eV, against 2.1 for predicting none. HSE06's thermodynamic levels in two silicate glasses failed against redox potentials in melts: under 80% of pairs were in order, and changes were worse than predicting none. A melt compensates each charge and these cells don't, and the errors follow the defect's charge, by about 1 eV for each unit.", "warnings": ["Some of these results are doubtful; see the notes after them."], "definitions": "A level is the Fermi level at which two relaxed charges are equal in energy, whatever barrier lies between them. A vertical level keeps the atoms of its first charge, and has no attraction between electron and hole. Each method's edges are its own highest filled and lowest empty levels of the same cell with nothing added. They can be tail states, and they and the film's own traps can lie on the miscoordinated atoms that a fast quench leaves. U is the level at which a charge gains an electron less that at which it loses one. It is given only at sites where every carrier is on or beside the defect, and the spin on the Ti changes in both steps with no bond between anions made or broken, so its mean needn't be the difference of the mean levels. A carrier counts as spread if under about half of it lies in a sphere of 15 atoms' volume. So small a cell can't hold a shallow, hydrogen-like state. A state with no unpaired electron is spin-restricted. Each method has its own state of each charge, which is the lowest that it found, except that one with a spread carrier has to be 0.7 eV lower to count, and one with a carrier trapped elsewhere 0.5 eV. Charges that weren't tried can be lower, as the film itself can trap further carriers. A bond is any contact within 0.45 Å of the covalent radii's sum that no third atom bridges at over 80°. Formation energies have the Fermi level at the method's own valence edge, and exchange atoms with ω-Ti and hcp Mg. They leave out what the glass itself gained, where undoing the defect shows a gain. If the Ti held all the change, its formal valence would be the charge plus 2. An atom's spin or share is that in its Voronoi cell.", "charges_tried": ["+2", "+1", "0", "−1"], "site": "6 of 6", "place_angstrom": [7.43, 0.61, 6.26], "bonds_of_the_Mg_that_was_there_in_r2scan": "O at 1.93, O at 1.96, O at 1.96, O at 1.98 Å", "the_host_cells_atoms_by_number_of_bonds_in_r2scan": {"Ca": {"5": 3, "6": 7, "7": 1}, "Mg": {"4": 8, "5": 2, "6": 1}, "O": {"2": 9, "3": 46, "4": 11}, "Si": {"4": 22}}, "structure_before_relaxing_made_from_the_r2scan_host": {"lattice_angstrom": [[10.848, 0.107, -0.087], [0.106, 11.406, -0.366], [-0.085, -0.363, 11.692]], "positions_angstrom": {"Ca1": [5.95, 3.29, 5.07], "Ca2": [5.22, 10.77, 1.3], "Ca3": [7.24, 5.53, -0.56], "Ca4": [2.15, 2.2, 0.49], "Ca5": [1.87, 5.41, 1.4], "Ca6": [9.53, 8.4, 4.98], "Ca7": [5.25, 1.36, 11.22], "Ca8": [1.21, 5.0, 5.74], "Ca9": [5.76, 8.97, 9.88], "Ca10": [7.33, 5.93, 3.85], "Ca11": [3.5, 9.4, 4.65], "Mg12": [6.41, 8.55, 6.41], "Mg13": [5.19, 4.6, 1.7], "Mg14": [0.28, 10.61, 3.89], "Mg15": [2.89, 1.53, 5.75], "Mg16": [1.35, 9.65, 8.87], "Mg17": [8.44, 0.85, 3.5], "Mg18": [8.37, 2.0, 9.43], "Mg19": [9.94, 1.36, 0.88], "Mg20": [3.11, 7.76, 7.46], "Mg21": [2.69, 7.43, 10.3], "O22": [7.23, 9.54, 2.05], "O23": [7.4, 11.0, 4.23], "O24": [8.64, 0.61, 7.81], "O25": [0.51, 4.76, 10.9], "O26": [10.37, 0.91, 2.98], "O27": [9.91, 2.98, 6.94], "O28": [7.12, 8.36, 4.53], "O29": [8.22, 8.76, 7.06], "O30": [2.56, 4.81, 9.3], "O31": [5.64, 5.95, 7.33], "O32": [5.11, 4.92, 9.82], "O33": [3.75, -0.16, 6.28], "O34": [10.92, 7.16, 6.32], "O35": [5.29, 5.46, 4.81], "O36": [3.23, 7.79, 2.33], "O37": [10.57, 3.15, 4.46], "O38": [0.44, 0.68, 7.78], "O39": [0.65, 7.32, 1.82], "O40": [6.5, 10.77, 11.04], "O41": [1.49, 7.6, 8.61], "O42": [5.5, 6.47, 1.45], "O43": [10.85, 3.17, 0.55], "O44": [3.58, 2.86, 10.76], "O45": [4.27, 3.14, 8.16], "O46": [10.12, 10.62, 5.55], "O47": [4.35, 0.62, 8.75], "O48": [0.25, 5.27, 8.25], "O49": [8.22, 9.53, 9.67], "O50": [8.72, 0.71, 10.82], "O51": [8.24, 1.99, 5.09], "O52": [4.58, 7.87, 5.95], "O53": [5.59, 9.86, 7.59], "O54": [1.76, 9.83, 1.5], "O55": [0.67, 2.85, 9.12], "O56": [6.72, 6.88, 9.64], "O57": [1.98, 9.24, 10.62], "O58": [10.33, 9.99, 8.13], "O59": [3.3, 0.18, 0.55], "O60": [1.65, 2.42, 2.84], "O61": [6.43, 2.09, 9.34], "O62": [0.76, 0.38, 0.29], "O63": [8.37, 4.58, 5.34], "O64": [2.96, 9.75, 7.81], "O65": [4.72, 8.77, 0.21], "O66": [1.71, 2.83, 6.69], "O67": [3.19, 6.63, 0.09], "O68": [1.4, 8.93, 3.88], "O69": [2.03, 4.86, 3.68], "O70": [9.37, 6.78, 3.26], "O71": [8.89, 3.75, 10.47], "O72": [4.22, 7.35, 9.05], "O73": [3.73, 2.81, 4.48], "O74": [3.47, 3.8, 1.87], "O75": [8.32, 2.03, 1.91], "O76": [9.69, 9.71, 2.88], "O77": [9.69, 5.56, 0.92], "O78": [5.89, 1.69, 6.73], "O79": [5.75, 1.53, 1.85], "O80": [1.33, 0.76, 4.81], "O81": [6.48, 3.62, 0.48], "O82": [9.77, 7.55, 8.81], "O83": [6.57, 3.86, 2.96], "O84": [8.99, 10.64, 0.47], "O85": [5.14, 9.88, 3.39], "O86": [3.08, 5.96, 6.5], "O87": [9.06, 8.03, 0.89], "Si88": [10.09, 11.24, 7.02], "Si89": [5.32, 1.87, 8.21], "Si90": [6.71, 9.66, 3.63], "Si91": [0.54, 1.79, 3.84], "Si92": [1.72, 8.47, 2.37], "Si93": [4.22, 10.71, 7.4], "Si94": [6.87, 2.7, 1.81], "Si95": [9.21, 3.24, 5.44], "Si96": [8.09, 10.74, 10.79], "Si97": [10.15, 4.39, -0.18], "Si98": [1.0, 4.41, 9.39], "Si99": [9.89, 6.95, 1.78], "Si100": [5.43, 6.27, 8.92], "Si101": [2.03, 10.71, 0.11], "Si102": [9.04, 8.93, 8.41], "Si103": [8.79, 9.48, 1.6], "Si104": [0.16, 6.88, 7.98], "Si105": [0.5, 2.3, 7.57], "Si106": [4.27, 7.45, 1.01], "Si107": [4.6, 6.21, 6.03], "Si108": [2.83, 3.51, 3.35], "Si109": [3.86, 3.86, 9.56], "Ti110": [7.43, 0.61, 6.26]}}, "gap_in_hse06_ev": 5.56, "gap_in_r2scan_ev": 4.44, "levels": [{"charges": "+2/+1", "above_valence_edge_in_hse06_ev": 2.5, "below_conduction_edge_in_hse06_ev": 3.07, "above_valence_edge_in_r2scan_ev": 1.98}, {"charges": "+1/0", "above_valence_edge_in_hse06_ev": 4.67, "below_conduction_edge_in_hse06_ev": 0.9, "above_valence_edge_in_r2scan_ev": 3.76}, {"charges": "0/−1", "above_valence_edge_in_hse06_ev": 5.3, "below_conduction_edge_in_hse06_ev": 0.27, "above_valence_edge_in_r2scan_ev": 4.31}], "vertical_levels": [{"from_charge": "+2", "to_charge": "+1", "above_valence_edge_in_hse06_ev": 3.88, "below_conduction_edge_in_hse06_ev": 1.68}, {"from_charge": "+1", "to_charge": "+2", "above_valence_edge_in_hse06_ev": 1.1, "below_conduction_edge_in_hse06_ev": 4.46}, {"from_charge": "0", "to_charge": "+1", "above_valence_edge_in_hse06_ev": 2.63, "below_conduction_edge_in_hse06_ev": 2.93}, {"from_charge": "−1", "to_charge": "0", "above_valence_edge_in_hse06_ev": 2.76, "below_conduction_edge_in_hse06_ev": 2.81}], "u_by_charge_in_hse06_ev": {"+1": 2.17, "0": 0.63}, "states_in_hse06": [{"charge": "+2", "unpaired_electrons": 0, "lowest_of_the_charges_tried_at_fermi_levels": "below 2.50 eV", "formation_energy_in_r2scan_ev": -4.02, "correction_included_in_hse06_ev": 0.89, "bonds_of_the_added_Ti": "O at 1.77, O at 1.85, O at 1.88, O at 1.98, O at 2.10 Å", "unpaired_electrons_tried_in_either_method": [0], "starts": {"HSE06": 1, "r²SCAN": 8}, "largest_force_ev_per_angstrom": 0.024, "relaxed_positions_of_atoms_that_moved_over_0.15_angstrom": {"Ca1": [5.81, 3.31, 4.98], "Ca3": [7.39, 6.28, -0.27], "Ca5": [1.91, 5.57, 1.45], "Ca7": [5.03, 1.21, 11.27], "Ca9": [5.61, 8.99, 9.99], "Ca10": [7.37, 5.79, 3.85], "Ca11": [3.53, 9.49, 4.81], "Mg13": [5.2, 4.43, 1.44], "Mg15": [2.67, 1.72, 5.75], "Mg16": [1.49, 9.71, 8.71], "Mg17": [8.53, 0.55, 3.56], "Mg18": [7.82, 2.52, 10.64], "O23": [7.36, 10.8, 4.35], "O24": [8.48, 0.21, 7.49], "O25": [0.59, 4.66, 11.01], "O27": [9.7, 2.9, 6.98], "O28": [7.14, 8.2, 4.47], "O33": [3.6, 0.13, 6.22], "O36": [3.31, 7.68, 2.28], "O37": [10.3, 3.02, 4.44], "O39": [0.7, 7.51, 1.89], "O42": [5.54, 6.34, 1.26], "O43": [10.64, 3.04, 0.5], "O46": [10.31, 10.49, 5.45], "O47": [4.5, 0.56, 8.75], "O48": [0.21, 5.32, 8.41], "O49": [8.13, 9.65, 9.55], "O50": [8.6, 0.75, 10.96], "O51": [8.14, 1.64, 5.21], "O53": [5.87, 10.38, 6.75], "O54": [2.04, 9.82, 1.38], "O57": [2.11, 9.32, 10.47], "O59": [3.34, 0.27, 0.41], "O60": [1.52, 2.53, 2.84], "O63": [8.04, 4.25, 5.32], "O64": [3.27, 9.74, 7.67], "O66": [1.49, 2.93, 6.72], "O68": [1.61, 9.07, 3.81], "O70": [9.48, 6.77, 3.46], "O71": [8.75, 4.24, 10.91], "O73": [3.59, 2.92, 4.5], "O75": [8.17, 1.7, 2.04], "O77": [10.2, 5.51, 1.3], "O79": [5.54, 1.47, 1.97], "O81": [6.58, 3.26, 0.42], "O84": [8.97, 10.42, 0.35], "O87": [9.0, 7.83, 1.07], "Si88": [10.13, 11.13, 6.89], "Si90": [6.66, 9.48, 3.62], "Si92": [1.92, 8.54, 2.34], "Si93": [4.33, 10.9, 7.17], "Si94": [6.78, 2.48, 1.88], "Si95": [9.02, 3.03, 5.49], "Si97": [10.2, 4.47, 0.03], "Si99": [10.05, 6.95, 2.01], "Si105": [0.32, 2.34, 7.61], "Ti110": [7.15, 0.35, 6.33]}}, {"charge": "+1", "unpaired_electrons": 1, "carriers": "on or beside the defect", "lowest_of_the_charges_tried_at_fermi_levels": "above 2.50 eV and below 4.67 eV", "formation_energy_in_r2scan_ev": -2.03, "correction_included_in_hse06_ev": 0.22, "bonds_of_the_added_Ti": "O at 1.82, O at 1.97, O at 2.00, O at 2.09, O at 2.27 Å", "atoms_with_most_spin": [{"atom": "Ti110", "spin": 0.91}], "unpaired_electrons_tried_in_either_method": [1], "starts": {"HSE06": 1, "r²SCAN": 9}, "largest_force_ev_per_angstrom": 0.043, "relaxed_positions_of_atoms_that_moved_over_0.15_angstrom": {"Ca3": [7.4, 6.3, -0.27], "Ca5": [1.91, 5.55, 1.46], "Ca7": [5.02, 1.21, 11.22], "Ca11": [3.59, 9.43, 4.77], "Mg13": [5.2, 4.44, 1.4], "Mg15": [2.73, 1.68, 5.73], "Mg16": [1.48, 9.68, 8.72], "Mg17": [8.5, 0.68, 3.59], "Mg18": [7.79, 2.52, 10.58], "O24": [8.56, 0.27, 7.57], "O33": [3.57, 0.03, 6.22], "O37": [10.37, 3.09, 4.44], "O39": [0.73, 7.49, 1.89], "O42": [5.55, 6.36, 1.26], "O43": [10.66, 3.04, 0.49], "O46": [10.33, 10.49, 5.46], "O49": [8.17, 9.64, 9.54], "O50": [8.6, 0.77, 10.94], "O51": [8.16, 1.77, 5.19], "O52": [4.7, 7.84, 6.04], "O53": [5.8, 10.3, 6.91], "O54": [2.03, 9.84, 1.4], "O57": [2.06, 9.28, 10.5], "O59": [3.33, 0.24, 0.39], "O63": [8.14, 4.36, 5.31], "O64": [3.23, 9.72, 7.73], "O66": [1.57, 2.91, 6.71], "O68": [1.63, 9.07, 3.82], "O70": [9.47, 6.79, 3.43], "O71": [8.74, 4.22, 10.9], "O75": [8.17, 1.74, 2.0], "O77": [10.19, 5.51, 1.3], "O79": [5.54, 1.48, 1.9], "O81": [6.57, 3.28, 0.37], "O83": [6.52, 3.8, 2.82], "O84": [8.98, 10.46, 0.33], "O87": [9.04, 7.84, 1.0], "Si88": [10.15, 11.15, 6.89], "Si92": [1.92, 8.54, 2.35], "Si93": [4.28, 10.86, 7.21], "Si94": [6.78, 2.5, 1.84], "Si95": [9.07, 3.1, 5.48], "Si97": [10.19, 4.47, 0.02], "Si99": [10.06, 6.97, 1.99], "Ti110": [7.18, 0.37, 6.39]}}, {"charge": "0", "unpaired_electrons": 2, "carriers": "on or beside the defect", "lowest_of_the_charges_tried_at_fermi_levels": "above 4.67 eV and below 5.30 eV", "formation_energy_in_r2scan_ev": 1.73, "bonds_of_the_added_Ti": "O at 2.04, O at 2.06, O at 2.07, O at 2.14, O at 2.70, Mg at 3.36 Å", "atoms_with_most_spin": [{"atom": "Ti110", "spin": 1.69}], "unpaired_electrons_tried_in_either_method": [0, 2], "starts": {"HSE06": 1, "r²SCAN": 14}, "largest_force_ev_per_angstrom": 0.014, "relaxed_positions_of_atoms_that_moved_over_0.15_angstrom": {"Mg17": [8.41, 0.98, 3.38], "O22": [7.23, 9.4, 2.0], "O23": [7.44, 11.06, 3.97], "O46": [9.97, 10.69, 5.57], "O75": [8.38, 2.2, 1.84], "Ti110": [7.43, 0.42, 6.25]}}, {"charge": "−1", "unpaired_electrons": 1, "carriers": "on or beside the defect", "lowest_of_the_charges_tried_at_fermi_levels": "above 5.30 eV", "formation_energy_in_r2scan_ev": 6.04, "correction_included_in_hse06_ev": 0.12, "bonds_of_the_added_Ti": "O at 1.75, O at 2.07, O at 2.13, O at 2.14, Si at 2.56 Å", "atoms_with_most_spin": [{"atom": "Ti110", "spin": 0.91}], "other_minima": [{"uncorrected_energy_over_this_in_hse06_ev": 0.34, "unpaired_electrons": 3}], "unpaired_electrons_tried_in_either_method": [1, 3], "starts": {"HSE06": 2, "r²SCAN": 15}, "largest_force_ev_per_angstrom": 0.044, "relaxed_positions_of_atoms_that_moved_over_0.15_angstrom": {"Ca3": [6.96, 5.26, -0.81], "Ca5": [2.01, 5.51, 1.29], "Ca11": [3.47, 9.76, 4.78], "Mg14": [0.47, 10.53, 3.85], "Mg15": [2.89, 1.72, 5.87], "Mg16": [1.34, 9.83, 8.48], "Mg17": [8.52, 0.69, 3.61], "Mg18": [8.27, 2.09, 9.69], "Mg20": [3.09, 7.81, 7.28], "Mg21": [2.64, 7.66, 10.08], "O23": [7.43, 10.92, 4.39], "O24": [8.25, 0.87, 8.21], "O25": [0.58, 4.59, 11.0], "O30": [2.42, 4.7, 9.11], "O31": [5.68, 6.18, 7.14], "O32": [4.94, 4.95, 9.51], "O33": [3.93, 0.15, 6.37], "O34": [10.8, 6.96, 6.32], "O35": [5.33, 5.52, 4.67], "O36": [3.36, 7.57, 2.08], "O41": [1.47, 7.67, 8.41], "O42": [5.48, 6.28, 1.0], "O43": [10.75, 3.08, 0.64], "O45": [4.15, 2.98, 8.08], "O46": [11.09, 10.02, 5.62], "O47": [4.63, 0.58, 8.85], "O48": [0.07, 5.33, 8.46], "O50": [8.69, 0.74, 11.0], "O52": [4.51, 7.95, 5.75], "O54": [2.04, 9.64, 1.09], "O55": [0.5, 2.8, 9.12], "O57": [2.04, 9.52, 10.24], "O58": [10.26, 10.11, 8.03], "O59": [3.37, 0.27, 0.41], "O61": [6.33, 2.45, 9.5], "O64": [3.05, 9.83, 7.57], "O65": [4.82, 8.75, 0.07], "O67": [3.13, 6.74, -0.25], "O68": [1.75, 9.08, 3.58], "O70": [9.52, 6.8, 3.36], "O71": [8.87, 3.82, 10.62], "O72": [4.2, 7.46, 8.88], "O75": [8.26, 1.83, 2.04], "O77": [9.9, 5.54, 1.08], "O78": [6.08, 1.84, 6.82], "O81": [6.5, 3.45, 0.54], "O87": [9.12, 8.0, 1.03], "Si88": [10.24, 11.07, 6.55], "Si92": [1.97, 8.44, 2.15], "Si93": [4.36, 10.8, 7.38], "Si94": [6.85, 2.56, 1.89], "Si99": [10.03, 6.95, 1.88], "Si100": [5.37, 6.34, 8.75], "Si101": [2.12, 10.77, -0.1], "Si106": [4.32, 7.37, 0.68], "Si107": [4.59, 6.31, 5.83], "Si109": [3.74, 3.82, 9.42], "Ti110": [7.78, 0.59, 6.55]}}], "notes_on_the_results": {"warnings": ["HSE06 often shares a hole between two O in silica, as at five of our six sites of Al there, where spin resonance finds it on one."]}}